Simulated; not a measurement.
{"formula": "CuCoF4", "space_group": "Cmmm", "property": "electric field gradients and quadrupole couplings", "method": {"name": "r²SCAN+U (U = 2.3 eV on Co)", "program": "dft", "known_error": "In our tests on 74 crystals, none a known magnet or with a U, 83 quadrupole couplings lay typically 10% from the measured ones, but small ones can be far off, and in four salts with nearly degenerate d orbitals Fe's Mössbauer splittings were mostly 1.6 to 3 times too large."}, "notes": ["The gradients are for atoms at rest. Vzz is the tensor's principal value of largest size. A coupling is the size of eQVzz/h, for the isotope's tabulated quadrupole moment Q (Stone, IAEA, INDC(NDS)-0833, 2021). A site's number counts its element's sites in the structure's order.", "The gradients are those of the magnetic state, whose order, uneven filling of the orbitals or slight distortion can give a site a gradient or an asymmetry that the structure's symmetry forbids. Where it makes a site's atoms differ, the largest is given. An NQR line leaves out the hyperfine field of that order, which would split it.", "The remaining notes are on the crystal's structure and ground state.", "r²SCAN+U can choose the wrong magnetic order, or give one to a crystal that really has none."], "caution": "Some of these results are doubtful; see the notes after them.", "structure": {"cell": {"a": 6.597, "b": 6.375, "c": 3.243}, "sites": [["Cu", "2a", 0, 0, 0], ["Co", "2c", 0.5, 0, 0.5], ["F", "4h", 0.2002, 0, 0.5], ["F", "4i", 0, 0.2969, 0]], "relaxed_in": "r²SCAN+U (U = 2.3 eV on Co)", "starting_structure": "a calculated one from the Open Quantum Materials Database"}, "values": {"sites": {"Cu": {"Vzz_1e21_V_per_m2": 26.5, "asymmetry": 0.24, "Vzz_axis": "along b (towards a neighbouring F)", "isotope": "63Cu", "quadrupole_coupling_size_MHz": 141, "highest_NQR_line_MHz": 71.3}, "Co": {"Vzz_1e21_V_per_m2": -9.21, "asymmetry": 0.43, "isotope": "59Co", "quadrupole_coupling_size_MHz": 93.5, "highest_NQR_line_MHz": 19.7}, "F1": {"Vzz_1e21_V_per_m2": -7.32, "asymmetry": 0.68}, "F2": {"Vzz_1e21_V_per_m2": -9.61, "asymmetry": 0.91}}}, "ground_state": {"method": "r²SCAN+U", "program": "dft", "energy_above_hull_meV_per_atom": 19, "magnetic_order": "ferrimagnetic"}, "notes_on_the_results": {"notes": ["By Löwdin's projections, Cu's d orbitals hold 9.18 electrons, and dxy + dx²−y² − (dxz + dyz)/2 − dz² is +0.76, with z along the axis of Vzz. These counts move charge from anions to cations, so they compare only between sites with like neighbours, and to about 0.03 electron. A positive imbalance makes Vzz more positive, but uneven p orbitals, which aren't counted, often outweigh it.", "Where the asymmetry is near 1, Vzz's sign and axis say little.", "The remaining notes are on the crystal's structure and ground state.", "The electrons with a U may settle in several states, and this is the lowest that a search found in this cell.", "The crystal has moments on Cu, which has no U, and in our tests on such compounds the gap in r²SCAN+U was typically a third of HSE06's."]}, "run_times": {"this_property": ["r²SCAN+U single point with electric field gradients (6 atoms, 512 k-points, spin-polarised): 26 s on 4 vCPUs (AMD EPYC).", "r²SCAN+U single point (6 atoms, 512 k-points, spin-polarised): 28 s on 4 vCPUs (AMD EPYC).", "Together these used 3.6 vCPU-minutes."]}}